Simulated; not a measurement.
{"formula": "ScWB4", "space_group": "Immm", "property": "relaxed structure and formation energy", "method": {"name": "r²SCAN", "program": "our DFT code", "known_error": "On alloys and other crystals with few anions or none in our tests, it missed measured formation enthalpies by 0.05 eV per atom and volumes by 1.5% on average. Its competing phases and elements may have used one too. Put on one zero, their energies agreed within 0.13 meV per atom in nine of ten, but about one magnetic run in fifty ended in another state."}, "notes": ["A learned potential took the relaxation's first steps, and DFT finished it. No distortion of lower symmetry was looked for, except any that an order of spins or orbitals brings, so the crystal may be unstable against one.", "The values with spin–orbit coupling rest on a further run, with no atom moved. All the others leave it out. In our tests on six compounds, our DFT code and VASP differed by 0.01 eV per atom on average in the coupling's effect on the formation energy.", "The hull is built from a list of measured and predicted phases of these elements, in the same method. Most of those were relaxed by a learned potential and then loosely by DFT, which in a few left the potential's cell as it was.", "In our tests the cohesive energies of 22 transition metals missed by 0.4 eV per atom on average, and a compound carries its elements' errors in proportion.", "The states at the Fermi level are averaged over about 0.1 eV."], "values": {"formation_energy_eV_per_atom": -0.673, "energy_above_hull_meV_per_atom": 58, "cohesive_energy_eV_per_atom": 6.8, "band_gap_eV": 0.0, "states_at_fermi_level_per_eV_per_atom": 0.27, "unenhanced_sommerfeld_coefficient_mJ_per_K2_per_mol_of_atoms": 0.65, "density_g_per_cm3": 8.31, "volume_Å3_per_atom": 9.06, "magnetic_order": "none", "formation_energy_with_spin_orbit_eV_per_atom": -0.661, "band_gap_with_spin_orbit_eV": 0.0, "states_at_fermi_level_with_spin_orbit_per_eV_per_atom": 0.27, "dimensions_of_bonding": 3, "is_polar": false, "nearest_neighbours_Å": {"B–B": 1.74, "Sc–B": 2.42, "W–B": 2.43}, "neighbours": {"Sc": "12 B (8 at 2.42 and 4 at 2.44 Å), 6 W (4 at 3.06 and 2 at 3.33 Å) and 2 Sc at 3.08 Å", "W": "12 B (4 at 2.43 and 8 at 2.44 Å), 6 Sc (4 at 3.06 and 2 at 3.33 Å) and 2 W at 3.08 Å", "B": "3 B (1 at 1.74 and 2 at 1.79 Å), 3 Sc (2 at 2.42 and 1 at 2.44 Å) and 3 W (1 at 2.43 and 2 at 2.44 Å)"}, "lowest_mixture_of_other_formulas": [{"formula": "Sc2WB6", "space_group": "R-3m", "share_of_atoms": 0.75, "formation_energy_eV_per_atom": -0.853, "structure_is_from": "our own calculations"}, {"formula": "WB2", "space_group": "P6_3/mmc", "share_of_atoms": 0.25, "formation_energy_eV_per_atom": -0.367, "structure_is_from": "our own calculations"}], "energy_above_that_mixture_meV_per_atom": 58}, "structure": {"cell": {"a": 3.08, "b": 5.298, "c": 6.658}, "sites": [["Sc", "2a", 0, 0, 0], ["W", "2c", 0.5, 0.5, 0], ["B", "8l", 0, 0.3357, 0.2516]], "relaxed_in": "r²SCAN", "before_relaxation": {"source": "a calculated one, made by putting other elements into a structure from the Materials Project or the Crystallography Open Database and relaxing it with the learned potential PET-OMat", "space_group": "Immm", "cell": {"a": 3.097, "b": 5.314, "c": 6.662}, "sites": [["Sc", "2a", 0, 0, 0], ["W", "2c", 0.5, 0.5, 0], ["B", "8l", 0, 0.3359, 0.252]]}}, "notes_on_the_results": {"notes": ["The formation energy is relative to hcp Sc (ferromagnetic in r²SCAN, unlike the real metal; the moments lower it by about 40 meV per atom), bcc W and α-rhombohedral B.", "Another structure of this formula, one built by analogy with a form of YWB₄, in space group Pbam, lies 59 meV per atom above the crystal.", "The relaxed crystal is itself among the listed phases, one from OQMD.", "No lower state came from starting with parallel or opposed spins."]}, "run_times": {"relaxation_and_ground_state": ["Our DFT code, r²SCAN single point, 8 runs: from 6 s (6 atoms, 192 k-points, spin-polarised) to 26 s (12 atoms, 288 k-points, spin-polarised, light settings) on 4 vCPUs (AMD EPYC), summing to 95 s.", "Our DFT code, r²SCAN single point, 3 runs (12 atoms, spin-polarised, light settings): from 6 s to 11 s (both of those: 320 k-points) on 16 vCPUs (AMD EPYC), summing to 26 s.", "Our DFT code, r²SCAN relaxation (6 atoms, 720 k-points, 6 steps): 13 s on 4 vCPUs (AMD EPYC).", "Our DFT code, r²SCAN single point with band energies (6 atoms, 864 k-points, bands at 645 k-points): 9 s on 16 vCPUs (AMD EPYC).", "Our DFT code, r²SCAN single point with density of states (6 atoms, 360 k-points, 2,880-point k-mesh for the density of states): 8 s on 4 vCPUs (AMD EPYC).", "Our DFT code, r²SCAN+SOC single point with density of states (6 atoms, 360 k-points, 2,880-point k-mesh for the density of states): 13 s on 16 vCPUs (AMD EPYC).", "Together these used 21 vCPU-minutes."]}}